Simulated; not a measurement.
{"formula": "Sr4BiI5", "space_group": "C2/m", "property": "effective masses", "method": {"name": "r²SCAN+rVV10 without spin–orbit coupling or phonons, as the bare bands' conductivity masses, averaged over each edge's carriers at 300 K", "program": "The DFT code and BoltzTraP2 26.3.1", "known_error": "Without spin–orbit coupling, masses in compounds of Tl, Pb, Bi, Po or At can be far off, and in our tests on two lead chalcogenides were about four times the measured ones or more."}, "notes": ["A carrier's mass is the harmonic mean over directions.", "The distance to the next band is the least at one k-point, among the states within 0.1 eV of the edge.", "Spin–orbit coupling on its heavy atoms can change the masses markedly.", "Coordinates of k are in the reciprocal axes of the conventional cell.", "The remaining notes are on the crystal's structure and ground state.", "Without spin–orbit coupling, the gap in r²SCAN+rVV10 of a compound of Pb, Bi or Po can be far wider than the real one, as it is in PbTe and Bi₂Te₃.", "With spin–orbit coupling a gap in r²SCAN+rVV10 is usually too narrow, so it needn't be nearer the real one than the gap without."], "structure": {"cell": {"a": 20.584, "b": 4.78, "c": 9.294, "beta": 106.03}, "sites": [["Sr", "4i", 0.1651, 0, 0.1063], ["Sr", "4i", 0.4955, 0, 0.7559], ["Bi", "2a", 0, 0, 0], ["I", "2c", 0, 0, 0.5], ["I", "4i", 0.3322, 0, 0.1509], ["I", "4i", 0.3278, 0, 0.6485]], "relaxed_in": "r²SCAN+rVV10", "starting_structure": "a calculated one from the Open Quantum Materials Database"}, "values": {"electron_mass_mₑ": 0.44, "electron_masses_by_direction_mₑ": {"along b": 0.27, "along c": 0.36, "normal to the bc plane": 3.6}, "electron_density_of_states_mass_mₑ": 0.66, "effective_density_of_conduction_states_at_300_K_per_cm3": 1.3e+19, "conduction_bottom_at": "zone-boundary point k = (1, 0, 0)", "distance_to_the_next_conduction_band_eV": 0.59, "hole_mass_mₑ": 0.74, "hole_masses_by_direction_mₑ": {"along b": 0.27, "at 2° from c": 3.2, "at 2° from the normal to the bc plane": 18}, "hole_density_of_states_mass_mₑ": 1.6, "effective_density_of_valence_states_at_300_K_per_cm3": 4.9e+19, "valence_top_at": "Γ", "distance_to_the_next_valence_band_eV": 0.44}, "ground_state": {"method": "r²SCAN+rVV10", "program": "dft", "energy_above_hull_meV_per_atom": 7, "magnetic_order": "none"}, "run_times": {"this_property": ["r²SCAN+rVV10 single point with band energies, 6 runs (10 atoms, 24 k-points): from 5 s (bands at 40 k-points) to 37 s (bands at 320 k-points) on 16 vCPUs, summing to 2.9 min.", "BoltzTraP2, band interpolation and Boltzmann transport (10 atoms, 3 bands, 716 irreducible k-points): 26 s on 4 vCPUs (AMD EPYC).", "Together these used 49 vCPU-minutes."]}}